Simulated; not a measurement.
{"formula": "SrMg2Cu2Sn2", "space_group": "R-3m", "property": "electric field gradients and quadrupole couplings", "method": {"name": "r²SCAN", "program": "dft", "known_error": "In our tests on 74 crystals, 83 quadrupole couplings of various elements lay typically 10% from the measured ones, and within 25% four times in five, though small ones can be far off."}, "notes": ["The gradients are for atoms at rest. Vzz is the tensor's principal value of largest size. A coupling is the size of eQVzz/h, for the isotope's tabulated quadrupole moment Q (Stone, IAEA, INDC(NDS)-0833, 2021).", "Spin–orbit coupling is left out, which can move the gradients at and beside Sn. In our tests it moved some heavy elements' by next to nothing, and Bi's in Bi₂Se₃ by over half."], "caution": "Some of these results are doubtful; see the notes after them.", "structure": {"cell": {"a": 4.516, "c": 26.689}, "sites": [["Sr", "3a", 0, 0, 0], ["Mg", "6c", 0, 0, 0.1365], ["Cu", "6c", 0, 0, 0.4335], ["Sn", "6c", 0, 0, 0.2501]], "relaxed_in": "r²SCAN", "starting_structure": "a calculated one from the Alexandria database"}, "values": {"sites": {"Sr": {"Vzz_1e21_V_per_m2": -0.38, "asymmetry": 0.0, "isotope": "87Sr", "quadrupole_coupling_size_MHz": 2.81, "highest_NQR_line_MHz": 0.468}, "Mg": {"Vzz_1e21_V_per_m2": 0.57, "asymmetry": 0.0, "isotope": "25Mg", "quadrupole_coupling_size_MHz": 2.76, "highest_NQR_line_MHz": 0.827}, "Cu": {"Vzz_1e21_V_per_m2": 3.46, "asymmetry": 0.0, "Vzz_axis": "along c", "isotope": "63Cu", "quadrupole_coupling_size_MHz": 18.4, "highest_NQR_line_MHz": 9.19}, "Sn": {"Vzz_1e21_V_per_m2": 2.07, "asymmetry": 0.0}}}, "ground_state": {"method": "r²SCAN", "program": "dft", "energy_above_hull_meV_per_atom": 42, "magnetic_order": "none"}, "notes_on_the_results": {"notes": ["By Löwdin's projections, Cu's d orbitals hold 9.81 electrons, and dxy + dx²−y² − (dxz + dyz)/2 − dz² is −0.06, with z along the axis of Vzz. These counts move charge from anions to cations, so they compare only between sites with like neighbours, and to about 0.03 electron. A positive imbalance makes Vzz more positive, but uneven p orbitals, which aren't counted, often outweigh it.", "At Sr, Mg and Sn, a coarser mesh of k-points may change the gradient by up to a quarter, or by 0.04 × 10²¹ V/m² where it is small."]}, "run_times": {"this_property": ["r²SCAN single point with electric field gradients (7 atoms, 2,700 k-points): 11 s on 16 vCPUs (AMD EPYC).", "r²SCAN single point with electric field gradients (7 atoms, 1,372 k-points): 24 s on 4 vCPUs (AMD EPYC).", "r²SCAN single point (7 atoms, 722 k-points): 27 s on 4 vCPUs (AMD EPYC).", "Together these used 6.3 vCPU-minutes."]}}